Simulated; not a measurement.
{"formula": "ZnSc2S4", "space_group": "Fd-3m", "property": "point defect", "of": {"defect": "Zn on Sc's site"}, "method": {"name": "DD-RSH-CAM supercell at one k-point, with the atoms held where r²SCAN left them after a search in PBEsol, and corrected for its size", "program": "VASP 6.6.1, with our DFT code for the band gap and the permittivities, and pydefect 0.10.1 for the correction", "known_error": "This sort of defect wasn't checked systematically, but donors' levels deeper than 0.1 eV were 0.4 eV from measured ones on average, and anion vacancies' 0.2 eV."}, "notes": ["Charges from +1 to −1 were calculated, in a supercell of 56 atoms whose images lie 10.5 Å apart. There, at one mean-value k-point, away from Γ, VASP relaxed nine defect structures with PBEsol, and then, with r²SCAN, the best at each charge that the defect held. A relaxation stops, often at its first step in the second functional, once it is predicted to gain under 4 meV more in the first or 8 meV in the second, and that gain is counted. One that runs out of steps may have up to 50 meV left. The size correction (after Kumagai and Oba) uses a static permittivity of 15.4.", "This Zn has no valence electron left to give once the defect's charge is −1, so at +1 the further holes are on the host's atoms. Only the nearest neighbours are listed, so longer bonds may be left out."], "caution": "The crystal's structure or ground state is in some doubt; see the notes after the results.", "structure": {"origin_choice": 2, "cell": {"a": 10.491}, "sites": [["Zn", "8a", 0.125, 0.125, 0.125], ["Sc", "16d", 0.5, 0.5, 0.5], ["S", "32e", 0.2545, 0.2545, 0.2545]], "relaxed_in": "r²SCAN", "starting_structure": "a calculated one from the Materials Project"}, "values": {"host_band_gap_eV": 2.03, "stable_charges": [1, -1], "further_charges_may_be_stable": true, "transition_levels": [{"charges": "+1/-1", "above_valence_band_eV": 0.32, "below_conduction_band_eV": 1.71}]}, "ground_state": {"method": "r²SCAN", "program": "our DFT code", "energy_above_hull_meV_per_atom": 3, "magnetic_order": "none"}, "notes_on_the_results": {"notes": ["VASP then ran DD-RSH-CAM on three of the defect's structures and on the perfect cell, with the atoms held. Those are the states that were stable in r²SCAN or might become so, and the hybrid hasn't tested any other charge. The valence-band top is the perfect cell's highest level, moved by r²SCAN's step from its k-point to the true top, and the gap of 2.0 eV is DD-RSH-CAM's by our DFT code. DD-RSH-CAM's share of exact exchange falls from 100% at short range to 15% at long range, which is the inverse of the crystal's electronic permittivity, and is half way between at 0.4 Å.", "As the Fermi level rises through the gap, the defect's charge goes from +1 to −1. (+1/−1) lies 0.32 eV above the valence-band top and 1.71 eV below the conduction-band bottom. It takes more than one electron at once, but there the charge 0 lies 0.05 eV higher, so near that a negative U isn't shown.", "Counting from the valence-band top, the study from r²SCAN's energies, in HSE06's gap of 1.6 eV, has (+1/0) at 0.10 eV; (0/−1) at 0.24 eV. That puts (+1/0) 1.47 eV and (0/−1) 1.33 eV below HSE06's conduction-band bottom. That study's energy at a charge of 0 isn't plain r²SCAN's, whose self-interaction tends to spread a carrier. The trapped hole's energy is taken from its orbital, as calculated in the same structure without that carrier.", "At a charge of −1, it has 6 S at 2.52 to 2.58 Å, where Sc had 6 S at 2.58 Å. At a charge of +1, it has 5 S at 2.26 to 2.68 Å, where Sc had 6 S at 2.58 Å (of which 1 S is now 3.49 Å away), and lies 1.0 Å off the site, and 2 S atoms have moved 0.7 to 0.8 Å towards the defect's site, and two S have formed a bond of 2.13 Å.", "The remaining notes are on the crystal's structure and ground state.", "Learned potentials relaxed some other structures of this formula and put them higher, and DFT didn't calculate them, so one may still be lower.", "At its size, the gap in r²SCAN is typically 20 to 40% too narrow, by our tests, and can be under half the real one."]}, "run_times": {"this_property": ["Our DFT code, r²SCAN DFPT permittivity and Born charges with their ground state (14 atoms, 5×5×5 k-mesh, further k-points of its own for the field's response): 22 s on 16 vCPUs (AMD EPYC).", "Our DFT code, RPA@r²SCAN dielectric matrix at one q-point with its ground state (14 atoms, 4 k-points, 1,204 empty bands, 150 eV screening cutoff): 31 s on 16 vCPUs (AMD EPYC).", "Our DFT code, DD-RSH-CAM single point (14 atoms, 4×4×4 k-mesh): 58 s on 16 vCPUs (AMD EPYC).", "Our DFT code, r²SCAN single point (14 atoms, 3×3×3 k-mesh): 7 s on 4 vCPUs (AMD EPYC).", "Our DFT code, HSE06 single point (14 atoms, 4×4×4 k-mesh): 33 s on 16 vCPUs (AMD EPYC).", "Our DFT code, r²SCAN single point with band energies (14 atoms, 4×4×4 k-mesh, bands at 4 k-points): 10 s on 4 vCPUs (AMD EPYC).", "Our DFT code, r²SCAN DFPT Γ-point phonons, permittivity and Born charges with their ground state (14 atoms, 5×5×5 k-mesh, further k-points of its own for the field's response): 49 s on 16 vCPUs (AMD EPYC).", "pydefect, finite-size charge corrections, 14 runs: 2 to 3 s each on 4 vCPUs, summing to 36 s.", "Its runs, timed or not, include those on the perfect crystal, and the semilocal search for the defect's structures."]}}